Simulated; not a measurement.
{"formula": "Ba2AgGa2", "space_group": "C2/m", "property": "orbital make-up of the electronic states", "method": {"name": "r²SCAN, with Löwdin's projections of the states", "program": "our DFT code", "known_error": "In our tests on 61 crystals, our DFT code and VASP agreed within 0.05 eV on a centre and 1 point on a share nine times in ten, but another choice of orbitals often changes a share by 10 to 60% of itself, and typically moves a centre by 0.1 eV, or by 0.3 for an early metal's d and 0.7 for a metal's p."}, "notes": ["Our DFT code projects the states on free atoms' orbitals, made orthogonal by Löwdin's method, and our own script averages over energy, so counts and shares are approximate.", "A shell's centre is the mean energy of the middle 80% of its filled states, over all its element's atoms, and its marks are the means around their 10% and 90% points. Its count includes its share of the bonds, so a formally empty shell has one too.", "Energies are from the Fermi level, and states are counted down to −12 eV, or −17 for Ba 5p, Ga 4s and Ga 4p. A shell may have gaps between its marks, so its centre is a mean and needn't be a level. Weight in a distant band can pull a mark far out, and the centre too.", "Densities of states are of both spins, and are converged to about 5%, except beside narrow peaks and in dips. Those at the Fermi level are averaged over about 0.1 eV, so beside a steep edge they take in its tail.", "The rest of the states lies in shells that aren't named, such as most elements' outer s, or in no orbital, as between the atoms. Most metals' empty p shells aren't projected on, so their neighbours' counts and shares take in part of that weight.", "The empty d shell of Ba is projected on for the shares, and not for the counts.", "The d shell of Ba is wide enough to take in part of the neighbours' states, so its weight at the Fermi level can be too high.", "These states are calculated without spin–orbit coupling, which would split Ba 5p."], "structure": {"cell": {"a": 11.967, "b": 4.947, "c": 11.888, "beta": 115.52}, "sites": [["Ba", "4i", 0.1012, 0, 0.3862], ["Ba", "4i", 0.2903, 0, 0.8484], ["Ag", "4i", 0.4279, 0, 0.1746], ["Ga", "4i", 0.0436, 0, 0.9243], ["Ga", "4i", 0.407, 0, 0.3993]], "relaxed_in": "r²SCAN", "starting_structure": "a calculated one from the Alexandria database"}, "values": {"filled_shells": {"Ba 5p": {"electrons_per_atom": 6.0, "centre_eV": -13.92, "lower_mark_eV": -14.2, "upper_mark_eV": -13.7}, "Ag 4d": {"electrons_per_atom": 9.8, "centre_eV": -4.81, "lower_mark_eV": -5.2, "upper_mark_eV": -4.4}, "Ga 4s": {"electrons_per_atom": 1.5, "centre_eV": -5.82, "lower_mark_eV": -7.3, "upper_mark_eV": -2.6}, "Ga 4p": {"electrons_per_atom": 2.8, "centre_eV": -1.45, "lower_mark_eV": -6.1, "upper_mark_eV": -0.2}}, "states_at_the_fermi_level_per_eV_per_atom": 0.55, "mean_states_per_eV_per_atom_in_ranges_from_the_fermi_level": {"−1.5 to 0 eV": 0.67, "−0.3 to 0 eV": 0.78, "0 to 0.3 eV": 0.5, "0 to 1.5 eV": 0.68}, "shares_at_the_fermi_level_percent": {"Ga 4p": 51, "Ba 5d": 37, "Ag 4d": 2, "Ga 4s": 2, "the rest": 8}, "states_at_the_fermi_level_per_eV_per_atom_of_its_element": {"Ba 5d": 0.52, "Ag 4d": 0.048, "Ga 4s": 0.023, "Ga 4p": 0.71}}, "ground_state": {"method": "r²SCAN", "program": "our DFT code", "energy_above_hull_meV_per_atom": 61, "magnetic_order": "none"}, "notes_on_the_results": {"notes": ["Within 1.5 eV of the Fermi level the density of states, per eV and atom and averaged over about 0.1 eV, is highest (1.00) at −0.35 eV. It stays above half of that from −0.93 to +0.08 eV. Within 1.5 eV of the Fermi level it is lowest (0.37) at −1.10 eV."]}, "run_times": {"this_property": ["Our DFT code, r²SCAN single point with density of states, 2 runs (10 atoms, 8×8×8 k-mesh, 15×15×15 k-mesh for the density of states): 2.4 to 2.6 min each on 16 vCPUs (AMD EPYC).", "Of these, the runs added for the analysis of the shells (methods run: r²SCAN) used 41 vCPU-minutes.", "Of these, the runs added for the analysis of the Fermi level (methods run: r²SCAN) used 38 vCPU-minutes.", "A calculation may also rest on runs that weren't added for it."]}}